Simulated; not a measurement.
{"formula": "Y2Sc3S6", "space_group": "C2/m", "property": "electric field gradients and quadrupole couplings", "method": {"name": "r²SCAN", "program": "dft", "known_error": "In our tests on 74 crystals, 83 quadrupole couplings of various elements lay typically 10% from the measured ones, and within 25% four times in five, though small ones can be far off."}, "notes": ["The gradients are for atoms at rest. Vzz is the tensor's principal value of largest size. A coupling is the size of eQVzz/h, for the isotope's tabulated quadrupole moment Q (Stone, IAEA, INDC(NDS)-0833, 2021). A site's number counts its element's sites in the structure's order."], "caution": "Some of these results are doubtful; see the notes after them.", "structure": {"cell": {"a": 6.499, "b": 11.231, "c": 6.595, "beta": 109.18}, "sites": [["Y", "4g", 0, 0.1661, 0], ["Sc", "2c", 0, 0, 0.5], ["Sc", "4h", 0, 0.3368, 0.5], ["S", "4i", 0.2569, 0, 0.261], ["S", "8j", 0.2453, 0.1661, 0.7344]], "relaxed_in": "r²SCAN", "starting_structure": "a calculated one from the Alexandria database"}, "values": {"sites": {"Y": {"Vzz_1e21_V_per_m2": -0.6, "asymmetry": 0.85}, "Sc1": {"Vzz_1e21_V_per_m2": -0.93, "asymmetry": 0.48, "Vzz_axis": "towards a neighbouring S", "isotope": "45Sc", "quadrupole_coupling_size_MHz": 4.93, "highest_NQR_line_MHz": 1.03}, "Sc2": {"Vzz_1e21_V_per_m2": 0.83, "asymmetry": 0.22, "Vzz_axis": "towards a neighbouring S", "isotope": "45Sc", "quadrupole_coupling_size_MHz": 4.42, "highest_NQR_line_MHz": 0.942}, "S1": {"Vzz_1e21_V_per_m2": -0.49, "asymmetry": 0.6, "isotope": "33S", "quadrupole_coupling_size_MHz": 0.82, "highest_NQR_line_MHz": 0.434}, "S2": {"Vzz_1e21_V_per_m2": -1.05, "asymmetry": 0.29, "isotope": "33S", "quadrupole_coupling_size_MHz": 1.76, "highest_NQR_line_MHz": 0.893}}}, "ground_state": {"method": "r²SCAN", "program": "dft", "energy_above_hull_meV_per_atom": 3, "magnetic_order": "none"}, "notes_on_the_results": {"notes": ["At Y, S1 and S2, a coarser mesh of k-points may change the gradient by up to a quarter, or by 0.04 × 10²¹ V/m² where it is small.", "Where the asymmetry is near 1, Vzz's sign and axis say little."]}, "run_times": {"this_property": ["r²SCAN single point with electric field gradients, 2 runs (11 atoms): 10 s (448 k-points) and 18 s (864 k-points) on 16 vCPUs (AMD EPYC)."]}}